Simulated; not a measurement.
{"formula": "Ga2BiSb", "space_group": "I-42d", "property": "phonon-limited electrical resistivity", "method": {"name": "An attempt at harmonic phonons and their coupling to the electrons by linear response in r²SCAN, without spin–orbit coupling", "program": "dft", "known_error": "In our tests, several metals that have been made had an imaginary phonon in PBEsol, and of the 48 that didn't, three had one in r²SCAN."}, "notes": ["The second relaxation and the linear response have no dispersion forces."], "caution": "The crystal's structure or ground state is in some doubt; see the notes after the results.", "structure": {"cell": {"a": 6.214, "c": 12.401}, "sites": [["Ga", "8d", 0.2604, 0.25, 0.125], ["Bi", "4a", 0, 0, 0], ["Sb", "4b", 0, 0, 0.5]], "relaxed_in": "r²SCAN+rVV10", "starting_structure": "a calculated one from the Alexandria database"}, "values": {"resistivity_300K_microohm_cm": null}, "ground_state": {"method": "r²SCAN+rVV10", "program": "dft", "energy_above_hull_meV_per_atom": 6, "magnetic_order": "none"}, "notes_on_the_results": {"notes": ["No value is given. Its phonons are real at the calculated wavevectors but come out imaginary between them, as they do in a crystal that is nearly unstable, or on a mesh that is too coarse. One such is 1.4i meV, at q = (0.08, 0, 0) in the reciprocal axes of the cell that is given, which may be a real instability or the interpolation's fault. There were 2 runs, in which the phonons' mesh, the k-points and the Fermi surface's mesh stood for supercells of the following widths. At 12, 37 and 100 Å, some phonons came out imaginary between the calculated wavevectors. At 18, 35 and 106 Å, the run couldn't be completed. For the linear response, the crystal was first relaxed again in r²SCAN, where its volume is 1.5% larger. Spin–orbit coupling is left out, which may matter with Bi.", "The remaining notes are on the crystal's structure and ground state.", "The ground state's bands, in r²SCAN+rVV10, touch or overlap only slightly, and that functional can close a real gap."]}, "run_times": {"this_property": ["r²SCAN single point, 2 runs (8 atoms): 7 s (36 k-points) and 14 s (392 k-points) on 4 vCPUs.", "r²SCAN relaxation (8 atoms, 144 k-points, 5 steps): 12 s on 4 vCPUs (Intel Xeon 6975P-C).", "r²SCAN DFPT electron–phonon coupling with its ground state, Boltzmann resistivity and Eliashberg equations, stopped early after an imaginary phonon (8 atoms, 243 k-points, 9-point q-mesh): 43 min on 60 vCPUs (Intel Xeon).", "r²SCAN DFPT electron–phonon coupling with its ground state, Boltzmann resistivity and Eliashberg equations, stopped by an error (8 atoms, 128 k-points, 16-point q-mesh): 93 min on 60 vCPUs (Intel Xeon).", "Together these used 135 vCPU-hours."]}}